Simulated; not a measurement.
{"formula": "MgI2", "space_group": "P-3m1", "property": "Raman spectrum", "method": {"name": "harmonic modes at Γ, from force constants by displacements in r²SCAN+rVV10, and Born charges and Raman tensors by perturbation theory in r²SCAN, with Placzek's formula for a powder's areas at 532 nm and 300 K, off resonance", "program": "The DFT code, with our own scripts for the modes, their symmetries and their areas", "known_error": "In our tests on 40 insulators, half of 110 measured Raman lines were met within 1.4%, and nine in ten within 7%; the line of largest area was the one that is measured strongest in 8 of 10 crystals (whose spectra we took from memory), and no efficiency was set against a measured one."}, "notes": ["Strongest means of largest area. Widths aren't calculated, and a narrow line may stand taller.", "The values leave out spin–orbit coupling.", "The remaining notes are on the crystal's structure and ground state.", "The gap of a halide in r²SCAN+rVV10 is typically 25 to 35% too narrow, by our tests.", "With spin–orbit coupling a gap in r²SCAN+rVV10 is usually too narrow, so it needn't be nearer the real one than the gap without."], "values": {"lines_allowed_by_symmetry": 2, "strongest_line_cm-1": 112, "strongest_line_percent_of_area": 95, "strongest_line_efficiency_1e-9_per_cm_per_sr": 530, "total_efficiency_1e-9_per_cm_per_sr": 560, "lines": [{"frequency_cm-1": 67, "symmetry": "Eg", "area_percent_of_strongest": 5, "kinetic_energy_and_motion": "I 100%"}, {"frequency_cm-1": 112, "symmetry": "A1g", "area_percent_of_strongest": 100, "kinetic_energy_and_motion": "I 100%"}], "optical_modes_by_where_symmetry_allows_them": {"Raman": "A1g + Eg", "infrared": "A2u + Eu"}, "mean_electronic_permittivity": 3.97}, "structure": {"cell": {"a": 4.154, "c": 6.881}, "sites": [["Mg", "1a", 0, 0, 0], ["I", "2d", "1/3", "2/3", 0.2425]], "relaxed_in": "r²SCAN+rVV10", "starting_structure": "a measured one from the Crystallography Open Database"}, "ground_state": {"method": "r²SCAN+rVV10", "program": "dft", "energy_above_hull_meV_per_atom": 0, "magnetic_order": "none"}, "notes_on_the_results": {"notes": ["In the vibration at 112 cm⁻¹, with the largest move of an atom taken as 0.1 Å, the first-order changes of length include +0.06 Å for Mg–I (2.92 Å long).", "A separate calculation of its harmonic spectrum, by frozen waves, found no imaginary mode at its own wavevectors."]}, "run_times": {"this_property": ["r²SCAN+rVV10 finite-difference Γ-point phonons with their ground state (3 atoms, 144 k-points): 15 s on 4 vCPUs (AMD EPYC).", "r²SCAN DFPT permittivity and Born charges with their ground state (3 atoms, 144 k-points, further k-points of its own for the field's response): 12 s on 4 vCPUs (AMD EPYC).", "r²SCAN DFPT Raman tensors and χ⁽²⁾ with their ground state (3 atoms, 48 k-points, 405-point k-mesh for the density and further k-points of its own for the field's response): 31 s on 16 vCPUs (AMD EPYC).", "Together these used 10 vCPU-minutes."]}}